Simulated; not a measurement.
{"formula": "Ba8Rh3Ag2", "space_group": "C2/m", "property": "a calculation that gave no result", "of": {"calculation": "the spins' linear response", "settings": {"transition": "Curie", "functional": "r2SCAN"}}, "method": {"name": "the spins' linear response, for the crystal as relaxed in r²SCAN", "program": "dft"}, "notes": ["The remaining notes are on the crystal's structure and ground state.", "r²SCAN can give a metal moments that are too large, or that the real one lacks, and can choose the wrong order."], "caution": "The crystal's structure or ground state is in some doubt; see the notes after the results.", "structure": {"cell": {"a": 15.309, "b": 9.145, "c": 7.772, "beta": 90.92}, "sites": [["Ba", "4i", 0.1076, 0, 0.3319], ["Ba", "4i", 0.3884, 0, 0.6396], ["Ba", "8j", 0.1105, 0.2392, 0.8301], ["Rh", "2a", 0, 0, 0], ["Rh", "4h", 0, 0.261, 0.5], ["Ag", "4i", 0.255, 0, 0.9999]], "relaxed_in": "r²SCAN", "starting_structure": "a calculated one from the Alexandria database"}, "ground_state": {"method": "r²SCAN", "program": "dft", "energy_above_hull_meV_per_atom": 46, "magnetic_order": "ferromagnetic", "kind_of_order_is_decided_in_this_method": false}, "notes_on_the_results": {"notes": ["The calculation in r²SCAN gave no ordering temperature. The response couldn't be completed, as happens where a moment dies on the finer mesh or the state is unstable, so there are no values.", "The remaining notes are on the crystal's structure and ground state.", "The magnetic order is undecided, since no order with opposed spins was tried."]}, "run_times": {"this_calculation": ["r²SCAN single point (13 atoms, 30 k-points, spin-polarised, light settings): 38 s on 4 vCPUs (Intel Xeon).", "r²SCAN single point with exchange couplings, stopped by an error (13 atoms, 192 k-points, spin-polarised): 3.4 h on 16 vCPUs (Intel Xeon).", "Together these used 54 vCPU-hours."]}}